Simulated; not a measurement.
{"formula": "Ca2AlCrO5", "space_group": "Ima2", "property": "Bader charges", "method": {"name": "r²SCAN+U (U = 1 eV on Cr), with Bader's analysis of the density", "program": "our DFT code", "known_error": "In our tests on over 100 crystals, our DFT code's and VASP's mean charges of an element differed by 0.01 e in the median, and by about 0.3 e at most, in perchlorates, where our DFT code's match a calculation with all the electrons."}, "notes": ["Sites are numbered by element in the order of the structure's list, and are given only where an element's atoms differ by 0.05 e or more.", "A Bader charge is not an oxidation state: in a salt it's usually smaller, and in an alloy it also counts how the atoms share the space.", "Our own script averages the atoms' charges, and gives any maximum of the density on a bond between two like atoms of a non-metal or metalloid to those atoms.", "The remaining notes are on the crystal's structure and ground state.", "In our tests on oxides, the gap in r²SCAN with a U missed measured ones by 0.5 eV on average, and was about as often too wide as too narrow.", "r²SCAN+U can choose the wrong magnetic order, or give one to a crystal that really has none."], "structure": {"cell": {"a": 14.132, "b": 5.616, "c": 5.336}, "sites": [["Ca", "8c", 0.1078, 0.031, 0], ["Al", "4b", 0.25, 0.578, 0.0391], ["Cr", "4a", 0, 0, 0.4906], ["O", "4b", 0.25, 0.6477, 0.3687], ["O", "8c", 0.0151, 0.7471, 0.243], ["O", "8c", 0.144, 0.0686, 0.474]], "relaxed_in": "r²SCAN+U (U = 1 eV on Cr)", "starting_structure": "a calculated one from the Materials Project"}, "values": {"mean_charges_e": {"Ca": 1.58, "Al": 2.55, "Cr": 1.85, "O": -1.51}, "charges_of_unlike_sites_e": {"O1": -1.69, "O2": -1.38, "O3": -1.57}, "mean_basin_volumes_Å3": {"Ca": 11.5, "Al": 3.6, "Cr": 7.4, "O": 14.4}}, "ground_state": {"method": "r²SCAN+U", "program": "our DFT code", "energy_above_hull_meV_per_atom": 2, "magnetic_order": "antiferromagnetic"}, "run_times": {"this_property": ["Our DFT code, r²SCAN+U single point with Bader charges (18 atoms, 200 k-points, spin-polarised): 37 s on 16 vCPUs (AMD EPYC)."]}}